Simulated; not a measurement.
{"formula": "Ni2SiO4", "space_group": "Fd-3m", "property": "magnetic order and moments", "units": {"net spin moment": "μB per formula unit", "spin moment of Ni": "μB"}, "notes": ["An atom's calculated moment is the spin within a sphere whose radius is about 0.4 of its shortest bond. That isn't what is measured: in an ionic crystal it leaves out part of the ion's spin, a tenth in one test. So no difference from a measured moment is worked out.", "The measured volume is a single paper's, mostly at room temperature, and other papers' can differ from it by 1 or 2%.", "A ground state's magnetic order is among collinear orders.", "A ground state's net spin moment is of the spins alone.", "A ground state's spin moment of Ni is of the spin within an atomic sphere.", "A hybrid's magnetic order is among a few collinear orders from r²SCAN's search.", "The starting structure is a measured one from the Crystallography Open Database, with 14 atoms in the primitive cell.", "The ground states with a U are in r²SCAN+U (U = 2.4 eV on Ni) and PBE+U (U = 6.2 eV on Ni).", "Each ground state has the lowest of a few collinear magnetic orders, which needn't be the real crystal's.", "A method without structure_from relaxed the crystal itself. Its time sums all of its runs on this crystal, with any search of magnetic orders. A method with structure_from starts from that ground state, whose runs its time leaves out, and so does one with relaxed_again_from, which then relaxes the crystal by its own method. Runs on elements and free atoms, which many crystals share, are mostly left out too. Machines differ, so like runs' times can differ severalfold. K-points are counted before symmetry."], "calculated": {"the local density approximation": [{"method": "LDA", "program": "our DFT code", "qualified_as": {"net spin moment": "in its own antiferromagnetic order"}, "values": {"magnetic order": "antiferromagnetic", "net spin moment": 0.0, "spin moment of Ni": 1.48}, "volume_above_measured_percent": -4.5, "vCPU_hours": 0.75, "longest_run": "Our DFT code, LDA single point with band energies (28 atoms, 216 k-points, bands at 79 k-points, spin-polarised): 81 s on 16 vCPUs (Intel Xeon)"}], "GGAs": [{"method": "AM05", "program": "VASP 6.6.1", "qualified_as": {"net spin moment": "in its own antiferromagnetic order"}, "values": {"magnetic order": "antiferromagnetic", "net spin moment": 0.0, "spin moment of Ni": 1.52}, "volume_above_measured_percent": -0.9}, {"method": "BLYP", "program": "our DFT code", "qualified_as": {"net spin moment": "in its own antiferromagnetic order"}, "values": {"magnetic order": "antiferromagnetic", "net spin moment": 0.0, "spin moment of Ni": 1.56}, "volume_above_measured_percent": 6.1, "vCPU_hours": 0.79, "longest_run": "Our DFT code, BLYP single point with band energies (28 atoms, 216 k-points, bands at 28 k-points, spin-polarised): 79 s on 16 vCPUs (Intel Xeon)"}, {"method": "PBE", "program": "our DFT code", "qualified_as": {"net spin moment": "in its own antiferromagnetic order"}, "values": {"magnetic order": "antiferromagnetic", "net spin moment": 0.0, "spin moment of Ni": 1.56}, "volume_above_measured_percent": 2.9, "vCPU_hours": 0.52, "longest_run": "Our DFT code, PBE single point with band energies (28 atoms, 216 k-points, bands at 28 k-points, spin-polarised): 43 s on 16 vCPUs (Intel Xeon)"}, {"method": "PBEsol", "program": "our DFT code", "qualified_as": {"net spin moment": "in its own antiferromagnetic order"}, "values": {"magnetic order": "antiferromagnetic", "net spin moment": 0.0, "spin moment of Ni": 1.53}, "volume_above_measured_percent": -1.1, "vCPU_hours": 0.5, "longest_run": "Our DFT code, PBEsol relaxation (28 atoms, 216 k-points, spin-polarised, 7 steps): 38 s on 16 vCPUs (AMD EPYC)"}, {"method": "revPBE", "program": "our DFT code", "qualified_as": {"net spin moment": "in its own antiferromagnetic order"}, "values": {"magnetic order": "antiferromagnetic", "net spin moment": 0.0, "spin moment of Ni": 1.57}, "volume_above_measured_percent": 5.1, "vCPU_hours": 0.45, "longest_run": "Our DFT code, revPBE relaxation (28 atoms, 216 k-points, spin-polarised, 5 steps): 30 s on 16 vCPUs (AMD EPYC)"}, {"method": "RPBE", "program": "our DFT code", "qualified_as": {"net spin moment": "in its own antiferromagnetic order"}, "values": {"magnetic order": "antiferromagnetic", "net spin moment": 0.0, "spin moment of Ni": 1.58}, "volume_above_measured_percent": 5.9, "vCPU_hours": 0.45, "longest_run": "Our DFT code, RPBE single point with band energies (28 atoms, 216 k-points, bands at 65 k-points, spin-polarised): 31 s on 16 vCPUs (AMD EPYC)"}], "GGAs with dispersion forces": [{"method": "BEEF-vdW", "program": "VASP 6.6.1", "qualified_as": {"net spin moment": "in its own antiferromagnetic order"}, "values": {"magnetic order": "antiferromagnetic", "net spin moment": 0.0, "spin moment of Ni": 1.58}, "volume_above_measured_percent": 4.4}, {"method": "optB86b-vdW", "program": "VASP 6.6.1", "qualified_as": {"net spin moment": "in its own antiferromagnetic order"}, "values": {"magnetic order": "antiferromagnetic", "net spin moment": 0.0, "spin moment of Ni": 1.54}, "volume_above_measured_percent": 1.0}, {"method": "optB88-vdW", "program": "VASP 6.6.1", "qualified_as": {"net spin moment": "in its own antiferromagnetic order"}, "values": {"magnetic order": "antiferromagnetic", "net spin moment": 0.0, "spin moment of Ni": 1.55}, "volume_above_measured_percent": 2.1}, {"method": "PBE+D3", "program": "our DFT code", "qualified_as": {"net spin moment": "in its own antiferromagnetic order"}, "caution": "Some of these results are doubtful; see the notes after them.", "values": {"magnetic order": "antiferromagnetic", "net spin moment": 0.0, "spin moment of Ni": 1.55}, "volume_above_measured_percent": 1.2, "vCPU_hours": 0.47, "longest_run": "Our DFT code, PBE+D3 single point with band energies (28 atoms, 216 k-points, bands at 65 k-points, spin-polarised): 33 s on 16 vCPUs (AMD EPYC)", "notes_on_the_results": {"notes": ["D3's coefficients change steeply with this crystal's size, which may have given it a false cell, energy, modulus or magnetic order."]}}, {"method": "rev-vdW-DF2", "program": "VASP 6.6.1", "qualified_as": {"net spin moment": "in its own antiferromagnetic order"}, "values": {"magnetic order": "antiferromagnetic", "net spin moment": 0.0, "spin moment of Ni": 1.54}, "volume_above_measured_percent": 1.3}, {"method": "revPBE+D3", "program": "our DFT code", "qualified_as": {"net spin moment": "in its own antiferromagnetic order"}, "caution": "Some of these results are doubtful; see the notes after them.", "values": {"magnetic order": "antiferromagnetic", "net spin moment": 0.0, "spin moment of Ni": 1.56}, "volume_above_measured_percent": 1.6, "vCPU_hours": 0.52, "longest_run": "Our DFT code, revPBE+D3 single point with band energies (28 atoms, 216 k-points, bands at 65 k-points, spin-polarised): 56 s on 16 vCPUs (Intel Xeon)", "notes_on_the_results": {"notes": ["D3's coefficients change steeply with this crystal's size, which may have given it a false cell, energy, modulus or magnetic order."]}}, {"method": "rVV10", "program": "VASP 6.6.1", "qualified_as": {"net spin moment": "in its own antiferromagnetic order"}, "values": {"magnetic order": "antiferromagnetic", "net spin moment": 0.0, "spin moment of Ni": 1.56}, "volume_above_measured_percent": 4.2}, {"method": "vdW-DF-cx", "program": "VASP 6.6.1", "qualified_as": {"net spin moment": "in its own antiferromagnetic order"}, "values": {"magnetic order": "antiferromagnetic", "net spin moment": 0.0, "spin moment of Ni": 1.54}, "volume_above_measured_percent": 0.0}, {"method": "vdW-DF2", "program": "VASP 6.6.1", "qualified_as": {"net spin moment": "in its own antiferromagnetic order"}, "values": {"magnetic order": "antiferromagnetic", "net spin moment": 0.0, "spin moment of Ni": 1.57}, "volume_above_measured_percent": 8.6}, {"method": "vdW-DF3-opt2", "program": "VASP 6.6.1", "qualified_as": {"net spin moment": "in its own antiferromagnetic order"}, "values": {"magnetic order": "antiferromagnetic", "net spin moment": 0.0, "spin moment of Ni": 1.54}, "volume_above_measured_percent": 0.8}], "meta-GGAs": [{"method": "LAK", "program": "VASP 6.6.1", "qualified_as": {"magnetic order": "undecided"}, "values": {"magnetic order": "ferromagnetic", "net spin moment": 4.0, "spin moment of Ni": 1.7}, "volume_above_measured_percent": 2.5}, {"method": "MS2", "program": "VASP 6.6.1", "qualified_as": {"net spin moment": "in its own antiferromagnetic order"}, "values": {"magnetic order": "antiferromagnetic", "net spin moment": 0.0, "spin moment of Ni": 1.64}, "volume_above_measured_percent": -0.4}, {"method": "r²SCAN", "program": "our DFT code", "qualified_as": {"net spin moment": "in its own antiferromagnetic order"}, "values": {"magnetic order": "antiferromagnetic", "net spin moment": 0.0, "spin moment of Ni": 1.65}, "volume_above_measured_percent": -0.2, "vCPU_hours": 0.5, "longest_run": "Our DFT code, r²SCAN single point (28 atoms, 216 k-points, spin-polarised): 96 s on 4 vCPUs (Intel Xeon Platinum 8488C)"}, {"method": "r²SCAN", "program": "VASP 6.6.1", "qualified_as": {"net spin moment": "in its own antiferromagnetic order"}, "values": {"magnetic order": "antiferromagnetic", "net spin moment": 0.0, "spin moment of Ni": 1.66}, "volume_above_measured_percent": -0.1}, {"method": "r²SCAN+D3", "program": "our DFT code", "qualified_as": {"net spin moment": "in its own antiferromagnetic order"}, "values": {"magnetic order": "antiferromagnetic", "net spin moment": 0.0, "spin moment of Ni": 1.65}, "volume_above_measured_percent": -0.8, "vCPU_hours": 0.47, "longest_run": "Our DFT code, r²SCAN+D3 single point (28 atoms, 216 k-points, spin-polarised): 31 s on 16 vCPUs (Intel Xeon)"}, {"method": "r²SCAN+D4", "program": "our DFT code", "qualified_as": {"net spin moment": "in its own antiferromagnetic order"}, "values": {"magnetic order": "antiferromagnetic", "net spin moment": 0.0, "spin moment of Ni": 1.65}, "volume_above_measured_percent": -0.7, "vCPU_hours": 0.48, "longest_run": "Our DFT code, r²SCAN+D4 single point (28 atoms, 216 k-points, spin-polarised): 30 s on 16 vCPUs (Intel Xeon)"}, {"method": "r²SCAN+rVV10", "program": "our DFT code", "qualified_as": {"net spin moment": "in its own antiferromagnetic order"}, "values": {"magnetic order": "antiferromagnetic", "net spin moment": 0.0, "spin moment of Ni": 1.65}, "volume_above_measured_percent": -0.9, "vCPU_hours": 0.5, "longest_run": "Our DFT code, r²SCAN+rVV10 single point with band energies (28 atoms, 216 k-points, bands at 43 k-points, spin-polarised): 37 s on 16 vCPUs (AMD EPYC)"}], "functionals with a Hubbard U": [{"method": "PBE+U", "program": "our DFT code", "qualified_as": {"net spin moment": "in its own antiferromagnetic order"}, "values": {"magnetic order": "antiferromagnetic", "net spin moment": 0.0, "spin moment of Ni": 1.72}, "volume_above_measured_percent": 4.5, "vCPU_hours": 0.82, "longest_run": "Our DFT code, PBE+U single point with band energies (28 atoms, 216 k-points, bands at 64 k-points, spin-polarised): 2.0 min on 16 vCPUs (Intel Xeon)"}, {"method": "r²SCAN+U", "program": "our DFT code", "qualified_as": {"net spin moment": "in its own antiferromagnetic order"}, "values": {"magnetic order": "antiferromagnetic", "net spin moment": 0.0, "spin moment of Ni": 1.7}, "volume_above_measured_percent": 0.5, "vCPU_hours": 0.48, "longest_run": "Our DFT code, r²SCAN+U single point (28 atoms, 216 k-points, spin-polarised): 70 s on 4 vCPUs (Intel Xeon 6975P-C)"}], "hybrid functionals": [{"method": "B3LYP", "program": "our DFT code", "qualified_as": {"net spin moment": "in its own antiferromagnetic order"}, "values": {"magnetic order": "antiferromagnetic", "net spin moment": 0.0, "spin moment of Ni": 1.69}, "volume_above_measured_percent": 2.6, "vCPU_hours": 3.5, "longest_run": "Our DFT code, B3LYP single point (28 atoms, 32 k-points, spin-polarised): 2.5 min on 16 vCPUs (AMD EPYC)"}, {"method": "HSE06", "program": "our DFT code", "qualified_as": {"net spin moment": "in its own antiferromagnetic order"}, "values": {"magnetic order": "antiferromagnetic", "net spin moment": 0.0, "spin moment of Ni": 1.72}, "volume_above_measured_percent": 0.0, "vCPU_hours": 2.6, "longest_run": "Our DFT code, HSE06 single point (28 atoms, 32 k-points, spin-polarised): 2.4 min on 16 vCPUs (AMD EPYC)"}, {"method": "HSE06+D3", "program": "our DFT code", "qualified_as": {"net spin moment": "in its own antiferromagnetic order"}, "caution": "Some of these results are doubtful; see the notes after them.", "values": {"magnetic order": "antiferromagnetic", "net spin moment": 0.0, "spin moment of Ni": 1.71}, "volume_above_measured_percent": -1.4, "vCPU_hours": 3.2, "longest_run": "Our DFT code, HSE06+D3 single point (28 atoms, 32 k-points, spin-polarised): 3.0 min on 16 vCPUs (Intel Xeon)", "notes_on_the_results": {"notes": ["D3's coefficients change steeply with this crystal's size, which may have given it a false cell, energy, modulus or magnetic order."]}}, {"method": "HSEsol", "program": "our DFT code", "qualified_as": {"net spin moment": "in its own antiferromagnetic order"}, "values": {"magnetic order": "antiferromagnetic", "net spin moment": 0.0, "spin moment of Ni": 1.7}, "volume_above_measured_percent": -2.6, "vCPU_hours": 7.4, "longest_run": "Our DFT code, HSEsol relaxation (28 atoms, 32 k-points, spin-polarised, 5 steps): 11 min on 16 vCPUs (Intel Xeon)"}, {"method": "PBE0", "program": "our DFT code", "qualified_as": {"net spin moment": "in its own antiferromagnetic order"}, "values": {"magnetic order": "antiferromagnetic", "net spin moment": 0.0, "spin moment of Ni": 1.72}, "volume_above_measured_percent": -0.1, "vCPU_hours": 3.9, "longest_run": "Our DFT code, PBE0 single point (28 atoms, 32 k-points, spin-polarised): 5.1 min on 16 vCPUs (Intel Xeon)"}, {"method": "r²SCAN0", "program": "our DFT code", "qualified_as": {"magnetic order": "undecided", "net spin moment": "in its own antiferromagnetic order"}, "values": {"magnetic order": "antiferromagnetic", "net spin moment": 0.0, "spin moment of Ni": 1.75}, "volume_above_measured_percent": -1.5, "vCPU_hours": 4.1, "longest_run": "Our DFT code, r²SCAN0 single point (28 atoms, 32 k-points, spin-polarised): 4.2 min on 16 vCPUs (AMD EPYC)"}, {"method": "r²SCANh", "program": "our DFT code", "qualified_as": {"net spin moment": "in its own antiferromagnetic order"}, "values": {"magnetic order": "antiferromagnetic", "net spin moment": 0.0, "spin moment of Ni": 1.7}, "volume_above_measured_percent": -0.8, "vCPU_hours": 4.6, "longest_run": "Our DFT code, r²SCANh single point (28 atoms, 32 k-points, spin-polarised): 7.3 min on 16 vCPUs (Intel Xeon)"}]}, "without_a_value": [{"methods": ["SCAN in VASP"], "why": "Our set-up doesn't run it."}, {"methods": ["revTPSS in VASP"], "why": "It gave no result. The electrons settled in another state when the bands were calculated."}, {"methods": ["OFR2 in VASP"], "why": "Our set-up doesn't run it."}]}